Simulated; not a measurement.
{"formula": "AgRhSe2", "space_group": "P6_3/mmc", "property": "electric field gradients and quadrupole couplings", "method": {"name": "r²SCAN", "program": "dft", "known_error": "In our tests on 74 crystals, 83 quadrupole couplings of various elements lay typically 10% from the measured ones, and within 25% four times in five, though small ones can be far off."}, "notes": ["The gradients are for atoms at rest. Vzz is the tensor's principal value of largest size.", "The remaining notes are on the crystal's structure and ground state.", "r²SCAN puts Cu's and Ag's filled d levels too high, so such a compound's gap is typically 0.6 to 1.1 eV too narrow, and can close."], "values": {"sites": {"Ag": {"Vzz_1e21_V_per_m2": -18.7, "asymmetry": 0.0, "Vzz_axis": "along c (towards a neighbouring Se)"}, "Rh": {"Vzz_1e21_V_per_m2": 5.11, "asymmetry": 0.0}, "Se": {"Vzz_1e21_V_per_m2": 4.76, "asymmetry": 0.0}}}, "structure": {"cell": {"a": 3.704, "c": 15.034}, "sites": [["Ag", "2c", "1/3", "2/3", 0.25], ["Rh", "2a", 0, 0, 0], ["Se", "4f", "1/3", "2/3", 0.0842]], "relaxed_in": "r²SCAN", "starting_structure": "a calculated one from the Alexandria database"}, "ground_state": {"method": "r²SCAN", "program": "dft", "energy_above_hull_meV_per_atom": 32, "magnetic_order": "none"}, "notes_on_the_results": {"notes": ["By Löwdin's projections, Ag's d orbitals hold 9.85 electrons, and dxy + dx²−y² − (dxz + dyz)/2 − dz² is +0.11, with z along the axis of Vzz. These counts move charge from anions to cations, so they compare only between sites with like neighbours, and to about 0.03 electron. A positive imbalance makes Vzz more positive, but uneven p orbitals, which aren't counted, often outweigh it."]}, "run_times": {"this_property": ["r²SCAN single point with electric field gradients (8 atoms, 300 k-points): 9 s on 4 vCPUs (AMD EPYC).", "r²SCAN single point (8 atoms, 300 k-points): 14 s on 4 vCPUs (AMD EPYC).", "Together these used 92 vCPU-seconds."]}}